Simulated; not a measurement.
{"formula": "IrSbSe", "space_group": "P2_13", "property": "point defect", "of": {"defect": "I on Se's site"}, "method": {"name": "HSE06 supercell at one k-point, with the atoms held where r²SCAN left them after a search in PBEsol, and corrected for its size", "program": "VASP 6.6.1, with our DFT code for the band gap and the permittivities, and pydefect 0.10.1 for the correction", "known_error": "Twenty donors' levels were 0.13 eV from measured ones on average, but the eight deeper than 0.1 eV were 0.3 off and the worst 1.2."}, "notes": ["Charges from +1 to −1 were calculated, in a supercell of 48 atoms whose images lie 10.8 Å apart. There, at one mean-value k-point, away from Γ, VASP relaxed eight defect structures with PBEsol, and then, with r²SCAN, the best at each charge that the defect held. A relaxation stops, often at its first step in the second functional, once it is predicted to gain under 4 meV more in the first or 8 meV in the second, and that gain is counted. One that runs out of steps may have up to 50 meV left. The size correction (after Kumagai and Oba) uses a static permittivity of 20.", "Only the nearest neighbours are listed, so longer bonds may be left out.", "The remaining notes are on the crystal's structure and ground state.", "The gap in r²SCAN is typically 20 to 30% too narrow, by our tests."], "caution": "Some of these results are doubtful; see the notes after them.", "values": {"host_band_gap_eV": 1.91}, "structure": {"cell": {"a": 6.229}, "sites": [["Ir", "4a", 0.254, 0.254, 0.254], ["Sb", "4a", 0.626, 0.626, 0.626], ["Se", "4a", 0.8703, 0.8703, 0.8703]], "relaxed_in": "r²SCAN", "starting_structure": "a calculated one from the Materials Project"}, "ground_state": {"method": "r²SCAN", "program": "our DFT code", "energy_above_hull_meV_per_atom": 0, "magnetic_order": "none"}, "notes_on_the_results": {"notes": ["VASP then ran HSE06 on three of the defect's structures and on the perfect cell, with the atoms held. Those are the states that were stable in r²SCAN or might become so, and the hybrid hasn't tested any other charge. The valence-band top is the perfect cell's highest level, moved by r²SCAN's step from its k-point to the true top, and the gap of 1.9 eV is HSE06's by our DFT code. These values leave out spin–orbit coupling, which narrows the ground state's gap by 0.07 eV.", "A carrier is widely spread in the hybrid. In so small a cell its exchange with itself and the size correction then make its level too deep, so that isn't settled.", "A charge of −1 isn't counted, since its last carriers are probably the band's own, which only so small a cell holds near the defect.", "As the Fermi level rises through the gap, the defect's charge seems to go from +1 to −1. (+1/−1) isn't settled, and came out 1.84 eV above the valence-band top and 0.06 eV below the conduction-band bottom. It takes more than one electron at once, but there the charge 0 lies 0.02 eV higher by a hydrogen-like estimate, so near that a negative U isn't shown.", "Counting from the valence-band top, the study from r²SCAN's energies, in the same gap, has (+1/0) shallow, about 0.04 eV from the conduction-band bottom by a hydrogen-like model.", "At a charge of +1, it has 3 Ir at 2.64 Å and 1 Sb at 2.83 Å, where Se had 3 Ir at 2.57 Å and 1 Sb at 2.64 Å. At a charge of −1, it has 3 Ir at 2.65 Å and 1 Sb at 2.91 Å, where Se had 3 Ir at 2.57 Å and 1 Sb at 2.64 Å.", "In HSE06 some of the charge is in a band at a charge of 0, so that state is left out.", "At a charge of −1 a carrier has a wide orbital, which in so small a cell gains up to 0.14 eV too much by exchange with itself, so it may be bound that much less.", "At a charge of −1 the extra electrons spread widely from each of the search's usual starting structures that settled in PBEsol, whose conduction band lies too low. A DX centre isn't ruled out.", "These further numbers aren't settled. A state at a charge of 0 isn't counted, since some of the charge is in a band. If it is counted, then by HSE06's own states, at +1, 0 and −1, (+1/0) lies 0.14 eV below the conduction-band bottom. The energy of so spread an electron depends on the cell. At its one k-point, the perfect crystal's lowest empty level lies 0.17 eV above the conduction-band bottom, and the electron gains up to 0.14 eV by exchange with itself.", "Another form of this crystal is 2 meV per atom lower, so this one may be unstable to a distortion that this supercell can't hold."]}, "run_times": {"this_property": ["Our DFT code, r²SCAN single point (12 atoms, 54 k-points): 10 s on 4 vCPUs (AMD EPYC).", "Our DFT code, HSE06 single point with band energies (12 atoms, 54 k-points, bands at 4 k-points): 95 s on 16 vCPUs (AMD EPYC).", "Our DFT code, r²SCAN single point with band energies (12 atoms, 5×5×5 k-mesh, bands at 4 k-points): 13 s on 4 vCPUs (AMD EPYC).", "Our DFT code, r²SCAN DFPT Γ-point phonons, permittivity and Born charges with their ground state (12 atoms, 54 k-points, further k-points of its own for the field's response): 41 s on 16 vCPUs (AMD EPYC).", "pydefect, finite-size charge corrections, 10 runs: 2 to 3 s each on 4 vCPUs, summing to 22 s.", "Its runs, timed or not, include those on the perfect crystal, and the semilocal search for the defect's structures."]}}